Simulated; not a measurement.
{"formula": "Ca2FeGe2", "space_group": "C2/m", "property": "plasma frequency and Fermi velocity", "method": {"name": "r²SCAN", "program": "The DFT code and BoltzTraP2 26.3.1", "known_error": "In our tests on 28 metals, its plasma frequencies missed the measured ones by 13% in the median and were mostly too high, most of all in the magnets Fe and FeSn, at 1.7 and 2.6 times the measured."}, "notes": ["BoltzTraP2 interpolated the bands from 706 irreducible k-points. The sums over the Fermi surface are at 300 K, without spin–orbit coupling, averaged over magnetic domains. The plasma frequency is Drude's, unscreened. All electrons are taken to have one mean free path λ, which isn't calculated. Correlations that make electrons heavier are left out.", "These are the figures of the magnetic order that is given, and can change much with that order.", "The remaining notes are on the crystal's structure and ground state.", "r²SCAN puts the magnetic metals Cr, Fe and Co too low in energy beside many of their compounds, so one that has been made can seem unstable, most of all where that element is among its competing phases.", "r²SCAN can give a metal moments that are too large, or that the real one lacks, and can choose the wrong order."], "caution": "Some of these results are doubtful; see the notes after them.", "values": {"plasma_frequency_eV": 0.68, "rms_fermi_velocity_1e5_m_per_s": 1.63, "resistivity_times_mean_free_path_1e-16_ohm_m2": 184, "lowest_plasma_frequency_eV": 0.56, "highest_plasma_frequency_eV": 0.78, "resistivity_times_mean_free_path_along_best_axis_1e-16_ohm_m2": 136, "resistivity_times_mean_free_path_along_worst_axis_1e-16_ohm_m2": 269}, "structure": {"cell": {"a": 10.876, "b": 4.371, "c": 10.428, "beta": 119.33}, "sites": [["Ca", "4i", 0.0028, 0, 0.1715], ["Ca", "4i", 0.1834, 0, 0.6039], ["Fe", "4i", 0.2792, 0, 0.133], ["Ge", "4i", 0.3453, 0, 0.9315], ["Ge", "4i", 0.5079, 0, 0.3774]], "relaxed_in": "r²SCAN", "starting_structure": "a calculated one from the Alexandria database"}, "ground_state": {"method": "r²SCAN", "program": "dft", "energy_above_hull_meV_per_atom": 102, "magnetic_order": "antiferromagnetic"}, "notes_on_the_results": {"notes": ["The plasma frequency is 0.78 eV along b, 0.69 at 5° from the normal to the ab plane and 0.56 at 5° from a, with a root mean square of 0.68. On their own k-mesh, these sums have 0.14 states per eV and atom at the Fermi level.", "The resistivity times λ is 136 × 10⁻¹⁶ Ω m² along b, 192 at 7° from the normal to the ab plane and 269 at 7° from a, with a harmonic mean of 184.", "In this method it has few carriers, whose number rests on a slight overlap of the bands, so these figures are only rough.", "The remaining notes are on the crystal's structure and ground state.", "In its magnetic order, a distortion strains the crystal by up to 0.4% and shifts atoms by up to 0.03 Å, which is averaged out in the structure that is given."]}, "run_times": {"this_property": ["r²SCAN single point with band energies, 6 runs (20 atoms, 240 k-points, spin-polarised): from 60 s (bands at 100 k-points) to 3.9 min (bands at 320 k-points) on 16 vCPUs, summing to 11 min.", "BoltzTraP2, band interpolation and Boltzmann transport, 3 runs (20 atoms): from 2 s (12 bands, 100 irreducible k-points) to 4 s (14 bands, 706 irreducible k-points) on 4 vCPUs (Intel Xeon), summing to 9 s.", "Together these used 3.0 vCPU-hours."]}}